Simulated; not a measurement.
{"formula": "Cs3La2AcS6", "space_group": "C2/m", "property": "spin–orbit splittings at the band edges", "method": {"name": "r²SCAN with spin–orbit coupling", "program": "dft", "known_error": "In our tests on 11 semiconductors with no atom heavier than tellurium, r²SCAN's split-off energies were typically 5% under the measured ones (in Carrier and Wei, arXiv:cond-mat/0403409), while its gaps are usually too narrow, and its spin splittings have had only one test against measurement (Sakano et al., arXiv:1205.3005)."}, "notes": ["The bands, and so the gap, were made self-consistent with spin–orbit coupling, with no atom moved.", "The crystal has an inversion, which with time reversal keeps every level twofold, so no band's spins are split.", "Coordinates of k are in the reciprocal axes of the conventional cell.", "The remaining notes are on the crystal's structure and ground state.", "The gap in r²SCAN+rVV10 is typically 20 to 30% too narrow, by our tests."], "values": {"r²SCAN_gap_without_the_coupling_eV": 2.88, "r²SCAN_gap_with_the_coupling_eV": 2.84, "valence_top_at": "Γ", "conduction_bottom_at": "zone-boundary point k = (0, 1, 0)", "valence_spin_splitting_meV": 0, "valence_spin_splitting_coefficient_α_eV_Å": 0, "conduction_spin_splitting_meV": 0, "conduction_spin_splitting_coefficient_α_eV_Å": 0}, "structure": {"cell": {"a": 7.547, "b": 13.071, "c": 8.425, "beta": 107.39}, "sites": [["Cs", "2a", 0, 0, 0], ["Cs", "4g", 0, 0.3345, 0], ["La", "4h", 0, 0.1668, 0.5], ["Ac", "2d", 0, 0.5, 0.5], ["S", "4i", 0.2227, 0, 0.6907], ["S", "8j", 0.2343, 0.3296, 0.6914]], "relaxed_in": "r²SCAN+rVV10", "starting_structure": "a calculated one from the Alexandria database"}, "ground_state": {"method": "r²SCAN+rVV10", "program": "dft", "energy_above_hull_meV_per_atom": 4, "magnetic_order": "none"}, "notes_on_the_results": {"notes": ["Without the coupling, neither edge is a threefold level that lies clear of the other bands, so no split-off energy is given."]}, "run_times": {"this_property": ["r²SCAN single point, 2 runs (12 atoms): 15 s (3×3×3 k-mesh) and 37 s (100 k-points) on 4 vCPUs (Intel Xeon).", "r²SCAN single point with band energies, 3 runs (12 atoms, 3×3×3 k-mesh): from 7 s (bands at 70 k-points) to 11 s (bands at 85 k-points) on 16 vCPUs, summing to 28 s.", "r²SCAN+SOC single point with band energies (12 atoms, 3×3×3 k-mesh, with a search for the band edges over many further k-points): 5.8 min on 16 vCPUs (Intel Xeon).", "Together these used 1.7 vCPU-hours."]}}